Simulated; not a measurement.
{"formula": "ZrPd3", "space_group": "P6_3/mmc", "property": "orbital make-up of the electronic states", "method": {"name": "r²SCAN, with Löwdin's projections of the states", "program": "our DFT code", "known_error": "In our tests on 61 crystals, our DFT code and VASP agreed within 0.05 eV on a centre and 1 point on a share nine times in ten, but another choice of orbitals often changes a share by 10 to 60% of itself, and typically moves a centre by 0.1 eV, or by 0.3 for an early metal's d and 0.7 for a metal's p."}, "notes": ["Our DFT code projects the states on free atoms' orbitals, made orthogonal by Löwdin's method, and our own script averages over energy, so counts and shares are approximate.", "A shell's centre is the mean energy of the middle 80% of its filled states, over all its element's atoms, and its marks are the means around their 10% and 90% points. Its count includes its share of the bonds, so a formally empty shell has one too.", "Energies are from the Fermi level, and states are counted down to −12 eV, or −17 for Zr 4d. A shell may have gaps between its marks, so its centre is a mean and needn't be a level. Weight in a distant band can pull a mark far out, and the centre too.", "Densities of states are of both spins, and are converged to about 5%, except beside narrow peaks and in dips. Those at the Fermi level are averaged over about 0.1 eV, so beside a steep edge they take in its tail.", "The rest of the states lies in shells that aren't named, such as most elements' outer s, or in no orbital, as between the atoms. Most metals' empty p shells aren't projected on, so their neighbours' counts and shares take in part of that weight."], "values": {"filled_shells": {"Zr 4d": {"electrons_per_atom": 2.8, "centre_eV": -3.51, "lower_mark_eV": -5.6, "upper_mark_eV": -1.1}, "Pd 4d": {"electrons_per_atom": 9.3, "centre_eV": -3.66, "lower_mark_eV": -5.4, "upper_mark_eV": -1.8}}, "states_at_the_fermi_level_per_eV_per_atom": 0.19, "mean_states_per_eV_per_atom_in_ranges_from_the_fermi_level": {"−1.5 to 0 eV": 0.46, "−0.3 to 0 eV": 0.15, "0 to 0.3 eV": 0.22, "0 to 1.5 eV": 0.93}, "shares_at_the_fermi_level_percent": {"Zr 4d": 36, "Pd 4d": 28, "the rest": 36}, "states_at_the_fermi_level_per_eV_per_atom_of_its_element": {"Zr 4d": 0.27, "Pd 4d": 0.073}}, "structure": {"cell": {"a": 5.643, "c": 9.282}, "sites": [["Zr", "2a", 0, 0, 0], ["Zr", "2c", "1/3", "2/3", 0.25], ["Pd", "6g", 0.5, 0, 0], ["Pd", "6h", 0.8304, 0.6608, 0.25]], "relaxed_in": "r²SCAN", "starting_structure": "a measured one from the Crystallography Open Database"}, "ground_state": {"method": "r²SCAN", "program": "our DFT code", "energy_above_hull_meV_per_atom": 0, "magnetic_order": "none"}, "notes_on_the_results": {"notes": ["Within 1.5 eV of the Fermi level the density of states, per eV and atom and averaged over about 0.1 eV, is highest (1.96) at +1.00 eV. Within 1.5 eV of the Fermi level it is lowest (0.093) at −0.40 eV."]}, "run_times": {"this_property": ["Our DFT code, r²SCAN single point with density of states (16 atoms, 196 k-points, 1,372-point k-mesh for the density of states): 18 s on 16 vCPUs (AMD EPYC)."]}}